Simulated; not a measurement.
{"formula": "BaRh3Si2", "space_group": "Imma", "property": "Bader charges", "method": {"name": "r²SCAN, with Bader's analysis of the density", "program": "our DFT code", "known_error": "In our tests on over 100 crystals, our DFT code's and VASP's mean charges of an element differed by 0.01 e in the median, and by about 0.3 e at most, in perchlorates, where our DFT code's match a calculation with all the electrons."}, "notes": ["Sites are numbered by element in the order of the structure's list, and are given only where an element's atoms differ by 0.05 e or more.", "A Bader charge is not an oxidation state: in a salt it's usually smaller, and in an alloy it also counts how the atoms share the space.", "Our own script averages the atoms' charges, and gives any maximum of the density on a bond between two like atoms of a non-metal or metalloid to those atoms.", "Electrons between the atoms, as in an electride, count as an atom's unless the density has a maximum there."], "caution": "The crystal's structure or ground state is in some doubt; see the notes after the results.", "values": {"mean_charges_e": {"Ba": 1.22, "Rh": -0.76, "Si": 0.53}, "charges_of_unlike_sites_e": {"Rh1": -0.66, "Rh2": -0.81}, "mean_basin_volumes_Å3": {"Ba": 22.1, "Rh": 18.7, "Si": 12.2}}, "structure": {"cell": {"a": 7.026, "b": 10.118, "c": 5.785}, "sites": [["Ba", "4e", 0, 0.25, 0.7236], ["Rh", "4c", 0.25, 0.25, 0.25], ["Rh", "8f", 0.2814, 0, 0], ["Si", "8h", 0, 0.077, 0.2053]], "relaxed_in": "r²SCAN", "starting_structure": "a calculated one, made by putting other elements into a structure from the Materials Project or the Crystallography Open Database and relaxing it with the learned potential PET-OMat"}, "ground_state": {"method": "r²SCAN", "program": "our DFT code", "energy_above_hull_meV_per_atom": 0, "magnetic_order": "none"}, "notes_on_the_results": {"notes": ["The remaining notes are on the crystal's structure and ground state.", "Learned potentials relaxed some other structures of this formula and put them higher, and DFT didn't calculate them, so one may still be lower."]}, "run_times": {"this_property": ["Our DFT code, r²SCAN single point with Bader charges (12 atoms, 576 k-points): 17 s on 16 vCPUs (AMD EPYC)."]}}